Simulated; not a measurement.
{"step": "H in the O vacancy → the vacancy + H on a nearby anion, in a cell of charge +1", "site": "a vacancy of O", "place": "5.1 Å into the amorphous Al₂O₃ from interface 1, orthorhombic Hf₀.₅Zr₀.₅O₂(100) under amorphous Al₂O₃", "stack": "orthorhombic Hf₀.₅Zr₀.₅O₂(100) on amorphous Al₂O₃", "series": ["the reactions of one O vacancy (at O243, a vacancy of O) in a stack of orthorhombic Hf₀.₅Zr₀.₅O₂(100) on amorphous Al₂O₃, by the reagent", "the step H in the O vacancy → the vacancy + H on a nearby anion, in a cell of charge +1, at the O vacancy of amorphous Al₂O₃ in a stack of orthorhombic Hf₀.₅Zr₀.₅O₂(100) on amorphous Al₂O₃, by its depth at interface 1, orthorhombic Hf₀.₅Zr₀.₅O₂(100) under amorphous Al₂O₃"], "model": "The clean cell has 285 atoms and is 11.3 × 11.3 Å in the plane. It repeats 13 Å of orthorhombic Hf₀.₅Zr₀.₅O₂ and 11 Å of amorphous Al₂O₃, with no vacuum. The periodic stack has 13 Å of orthorhombic Hf₀.₅Zr₀.₅O₂(100), at its own lattice, and 11 Å of amorphous Al₂O₃, with two abrupt interfaces and no hydrogen. The crystal's longest axis is normal to the interfaces, so it is polarised along them, and not across them. The glass was melted and quenched between the crystal's faces, with springs to keep the crystal whole, on the learned potential NEP89, and then annealed on the learned potential PET-MAD, while a restraint kept the layers from polarising along the normal. This one was chosen from 8 that r²SCAN relaxed, by their energies, gaps, built-in fields and odd coordinations. It was made with Hf, of which Zr then replaced half, in an ordered pattern. r²SCAN aged it by keeping whichever of 322 local disturbances lowered it, and relaxed its atoms and its period. The disorder of so small a cell leaves a built-in field of about 0.3 V/nm in the orthorhombic Hf₀.₅Zr₀.₅O₂, in r²SCAN. It is one model of many possible local structures.", "method": "Plane-wave PAW DFT in our DFT code, with waves that fade out about a cutoff of 510 eV and end at 561, the one k-point (¼, ¼, ¼) and 0.01 eV of Gaussian smearing. A model of springs sketched routes for this step, with its possible partners and the sides from which they meet. A learned potential followed those, and proposed 4 routes. The meta-GGA r²SCAN took a single point at each one's top, and relaxed the ends of the lowest 3, with all atoms free in a fixed lattice. It ran a climbing-image nudged elastic band of five inner images on 1 of them. The screened hybrid HSE06 then relaxed that route's ends and band again. The values in the double range-separated hybrid HISS are single points on HSE06's structures. A charge's periodic images are removed by this study's own solution of Komsa and Pasquarello's model for layered dielectrics. A band edge is the bulk's in the same functional, lined up by the potential in its layer. Every functional's start, top and end were solved with a search for lower electronic states. This is one step at one site of one model, and another mechanism can be lower. The energies have no vibrations, tunnelling or temperature.", "known_errors": "Against 10 measured activation energies of H₂'s reaction with dangling bonds and of the H's loss, with zero-point terms, HSE06 was 0.35 eV off on average (16% of their size). That missed our marks, but beat predicting no change between like cases. The others' mean misses were: HISS 0.36 eV (17%), r²SCAN 0.39 eV (18%). At the Si and Ge of a channel, its barriers counted from H₂ in the gas were on average 0.33 eV too low (21%), and its energies to free an H atom 0.48 eV too high (18%). Some of the measured barriers count from H₂ dissolved in the oxide, which could move that first error by 0.1 eV (6%) either way. Those are all in Si, SiGe, SiC or SiO₂, and no other material's, passivant's or step's energy was checked. In 162 cases drawn at random, a wider search from another seed found a top over 0.1 eV lower in r²SCAN for 11, by up to 1.05 eV (65% of its barrier). In 124 cases, VASP's r²SCAN barrier on the same structures differed by 0.01 eV on average (0.9%).", "notes": ["In HSE06 and r²SCAN the program warned that an end may lie above its minimum, which would make the barrier from it too low."], "conventions": "The reaction energy is the end's less the start's. Each is this route's own local minimum, with the reactants or the products side by side, and their lowest form can lie well under it. Atoms keep their numbers in the clean stack, but for added ones and the site's own H, which follow those, and z runs across the layers. Each near atom is given in one periodic image, so a bond may cross the cell's edge. An IAO charge is an atom's charge in our DFT code's intrinsic atomic orbitals. This thin cell's gap is wider than the bulk's, so it can hold a carrier on atoms that it would leave in a thick layer.", "bonds_in_HSE06": {"broken": ["Al152–H286", "Al185–O230"], "formed": ["O150–H286", "Al151–O230", "Al204–O244"]}, "barrier_eV": {"HSE06": 3.0, "HISS": 3.36, "r²SCAN": 3.05}, "reverse_barrier_eV": {"HSE06": 0.31, "HISS": 0.29, "r²SCAN": 0.31}, "reaction_energy_eV": {"HSE06": 2.69, "HISS": 3.07, "r²SCAN": 2.74}, "agreement_of_the_functionals": {"spread_of_the_barrier": "0.36 eV, or 12% of HSE06's barrier", "all_give_the_reaction_energy_one_sign": true}, "paths": {"HSE06": {"distance_along_it_angstrom": [0.0, 0.69, 1.34, 2.02, 2.68, 3.22, 3.87], "uncorrected_energy_eV": [0.0, 0.14, 1.07, 2.99, 2.71, 2.66, 2.68], "lengths_angstrom": {"O150–H286": [2.58, 2.33, 1.86, 1.12, 0.98, 0.97, 0.97], "Al151–O230": [2.78, 2.81, 2.8, 2.77, 2.71, 2.44, 2.06], "Al152–H286": [1.64, 1.65, 1.78, 2.27, 2.66, 2.83, 2.84], "Al185–O230": [1.82, 1.83, 1.85, 1.87, 1.92, 2.03, 2.46], "Al201–H286": [2.16, 2.01, 1.98, 1.98, 2.31, 2.48, 2.5], "Al204–O244": [2.76, 2.42, 2.23, 2.07, 1.96, 1.92, 1.87]}}, "r²SCAN": {"distance_along_it_angstrom": [0.0, 0.67, 1.32, 2.01, 2.69, 3.05, 3.87], "uncorrected_energy_eV": [0.0, 0.14, 1.2, 3.04, 2.78, 2.72, 2.73], "lengths_angstrom": {"O150–H286": [2.56, 2.32, 1.83, 1.11, 0.98, 0.98, 0.98], "Al151–O230": [2.72, 2.76, 2.74, 2.7, 2.64, 2.52, 2.03], "Al152–H286": [1.65, 1.66, 1.8, 2.29, 2.69, 2.84, 2.83], "Al185–O230": [1.82, 1.85, 1.86, 1.89, 1.94, 1.98, 2.48], "Al201–H286": [2.11, 1.98, 1.96, 1.99, 2.35, 2.5, 2.52], "Al204–O244": [2.7, 2.35, 2.19, 2.04, 1.95, 1.93, 1.87]}}}, "hydrogen's_vibrations_in_r²SCAN": {"moving_atoms_with_all_others_held": ["H286"], "harmonic_modes_per_cm": {"start": [765, 950, 1727], "top": ["722i", 1086, 1643], "end": [806, 981, 3471]}, "zero_point_energy_to_add_eV": {"barrier": {"H": -0.044, "D": -0.031}, "reverse_barrier": {"H": -0.157, "D": -0.111}, "reaction_energy": {"H": 0.113, "D": 0.08}}}, "rates": {"about": "Estimates as (kT/h) exp(−barrier/kT), with any zero-point term above, and with no entropy or tunnelling. They are for atoms that already lie as at that end, so the supply of a reactant isn't in them. A barrier under 0.15 eV has none, nor has a path with no top between its ends, or an end that is held or that lies over a dip. The isotope ratio is from the harmonic partition functions of the modes above. An error of 0.1 eV is a factor of 18 at 125 °C, and of 6 at 400 °C.", "forward at 125 °C": {"log10_per_second": {"HSE06": -24.5, "HISS": -29.1, "r²SCAN": -25.1}, "spread_in_decades": 4.6, "rate_over_that_with_D_for_every_moving_H": 1.6}, "forward at 400 °C": {"log10_per_second": {"HSE06": -9.0, "HISS": -11.7, "r²SCAN": -9.4}, "spread_in_decades": 2.7, "rate_over_that_with_D_for_every_moving_H": 1.5}, "reverse at 125 °C": {"log10_per_second": {"HSE06": 11.0, "r²SCAN": 11.0}, "spread_in_decades": 0.0, "rate_over_that_with_D_for_every_moving_H": 4.1}, "reverse at 400 °C": {"log10_per_second": {"HSE06": 12.0, "r²SCAN": 12.0}, "spread_in_decades": 0.0, "rate_over_that_with_D_for_every_moving_H": 2.5}}, "electrons_in_HSE06": {"gap of orthorhombic Hf₀.₅Zr₀.₅O₂, eV": 5.57, "start": {"iao_charges": {"H286": -0.28, "Al185": 1.35, "Al201": 1.29, "Al152": 1.16, "O150": -0.89}, "localised orbitals over the valence edge of orthorhombic Hf₀.₅Zr₀.₅O₂": [{"eV": 0.26, "spin": "both", "filling": 1.0, "largest_shares": {"H286": 0.41, "O244": 0.15}}]}, "top": {"iao_charges": {"H286": 0.27, "Al185": 1.22, "Al201": 1.15, "Al152": 0.94, "O150": -0.78}, "localised orbitals over the valence edge of orthorhombic Hf₀.₅Zr₀.₅O₂": [{"eV": 2.76, "spin": "both", "filling": 1.0, "largest_shares": {"H286": 0.24, "Al152": 0.17, "O150": 0.09, "Al185": 0.08}}]}, "end": {"iao_charges": {"H286": 0.41, "Al185": 1.0, "Al201": 1.02, "Al152": 1.14, "O150": -0.71}, "localised orbitals over the valence edge of orthorhombic Hf₀.₅Zr₀.₅O₂": [{"eV": 2.61, "spin": "both", "filling": 1.0, "largest_shares": {"Al185": 0.23, "Al201": 0.19, "Al152": 0.12, "O230": 0.08}}]}}, "ends_in_HSE06": {"start": [{"atom": "H286", "bonds_angstrom": {"Al152": 1.637}}, {"atom": "Al185", "bonds_angstrom": {"O244": 1.691, "O234": 1.792, "O241": 1.8, "O230": 1.815}, "bond_angles_degrees": [91.6, 97.5, 103.3, 107.7, 129.5, 130.4]}, {"atom": "Al201", "bonds_angstrom": {"O244": 1.683, "O150": 1.789, "O242": 1.818, "O250": 1.852}, "bond_angles_degrees": [87.4, 95.9, 103.8, 118.6, 122.7, 124.3]}, {"atom": "Al152", "bonds_angstrom": {"H286": 1.637, "O228": 1.86, "O212": 1.895, "O231": 1.912, "O230": 1.981}}, {"atom": "O150", "bonds_angstrom": {"Al201": 1.789, "Al183": 1.838, "Al168": 1.841}, "bond_angles_degrees": [102.4, 121.0, 123.1]}], "end": [{"atom": "H286", "bonds_angstrom": {"O150": 0.971}}, {"atom": "Al185", "bonds_angstrom": {"O234": 1.781, "O244": 1.803, "O241": 1.807}, "bond_angles_degrees": [103.4, 104.3, 118.2]}, {"atom": "Al201", "bonds_angstrom": {"O244": 1.762, "O242": 1.82, "O250": 1.869, "O150": 1.974}, "bond_angles_degrees": [78.7, 87.9, 103.6, 115.5, 116.3, 140.6]}, {"atom": "Al152", "bonds_angstrom": {"O230": 1.848, "O231": 1.895, "O228": 1.918, "O212": 1.918, "O285": 2.252}}, {"atom": "O150", "bonds_angstrom": {"H286": 0.971, "Al183": 1.936, "Al201": 1.974, "Al168": 2.062}, "bond_angles_degrees": [98.6, 101.4, 110.7, 111.8, 113.2, 121.6]}]}, "near_atoms_in_HSE06_angstrom": {"start": {"H286": [0.48, -0.6, -1.23], "O150": [0.38, 0.56, 1.08], "Al201": [1.9, 0.09, 0.25], "Al152": [-0.91, -1.32, -1.71], "O285": [-1.37, -1.65, 0.75], "Al168": [-0.52, -0.63, 2.15], "O212": [-1.7, 0.39, -1.88], "Al183": [0.72, 2.3, 1.57], "O242": [2.5, 0.85, -1.29], "O282": [0.31, 2.62, -1.69], "Al185": [1.73, -2.82, -0.67], "O244": [2.42, -1.5, 0.14], "O250": [2.78, 0.48, 1.83], "Al195": [-1.31, 2.06, -2.19], "O230": [0.1, -3.0, -1.45], "O255": [-0.77, 3.14, 1.03], "Al197": [1.49, 1.63, -2.53], "Al151": [-0.45, -3.21, 1.27], "O279": [-1.73, 0.38, 2.94], "O284": [2.36, 2.78, 0.88], "O256": [-3.05, 1.71, 1.27], "O276": [0.42, -0.28, 3.81], "O217": [0.54, 0.75, -3.76], "O234": [1.2, -3.73, 0.78], "O228": [-0.66, -1.63, -3.53], "Al164": [2.13, -0.2, 3.32], "O275": [0.88, 2.26, 3.3], "Al160": [3.91, 1.89, 1.66], "Al204": [5.08, -1.07, 0.74]}, "top, those over 0.1 Å from the start": {"H286": [0.0, 0.0, 0.0], "O150": [0.29, 0.48, 0.97], "Al201": [1.97, 0.02, 0.21], "Al152": [-0.8, -1.32, -1.66], "O285": [-1.47, -1.66, 0.87], "Al168": [-0.62, -0.72, 2.25], "Al185": [1.77, -2.61, -0.63], "O244": [2.84, -1.47, 0.28], "O250": [2.61, 0.57, 1.84], "O234": [1.23, -3.61, 0.79], "Al204": [4.85, -1.13, 0.66]}, "end, those over 0.1 Å from the start": {"H286": [-0.47, 0.69, 0.27], "O150": [0.24, 0.64, 0.94], "Al201": [1.92, -0.05, 0.18], "Al152": [-0.97, -1.46, -1.52], "O285": [-1.47, -1.52, 0.68], "Al168": [-0.62, -0.75, 2.19], "O212": [-1.61, 0.34, -1.7], "Al183": [0.79, 2.38, 1.58], "Al185": [1.94, -2.45, -0.52], "O244": [3.07, -1.37, 0.39], "O250": [2.51, 0.63, 1.82], "O230": [-0.33, -3.15, -1.15], "O255": [-0.7, 3.17, 0.95], "Al151": [-0.41, -3.19, 0.9], "O284": [2.36, 2.88, 0.87], "O276": [0.38, -0.33, 3.72], "O234": [1.37, -3.61, 0.71], "O228": [-0.59, -1.68, -3.38], "Al204": [4.9, -1.1, 0.65]}}, "other_routes_in_r²SCAN": ["Its end relaxed to the start's bonds, or most of the way."], "run_times": ["r²SCAN relaxation in our DFT code (285 atoms): 179 s on 16 vCPUs (AMD EPYC).", "r²SCAN single point with a search for lower states in our DFT code (285 atoms): 318 s on 16 vCPUs (AMD EPYC).", "sketches of the reaction's routes from a model of springs: 5 s on 2 vCPUs (AMD EPYC).", "searches for saddles and their ends with a learned potential, and not DFT (285 atoms): 38 s on one shared H100.", "r²SCAN single point in our DFT code, 4 runs (285 atoms): 77 to 133 s each on 16 vCPUs (Intel Xeon, Intel Xeon 6975P-C).", "r²SCAN relaxation of a reaction's end in our DFT code, 6 runs (285 atoms): 131 to 392 s each on 16 vCPUs (AMD EPYC, Intel Xeon).", "r²SCAN elastic band in our DFT code (285 atoms): 1,017 s on 16 vCPUs (Intel Xeon).", "r²SCAN single point with a search for lower states in our DFT code, 3 runs (285 atoms): 17 to 25 s each on one H100.", "HSE06 relaxation in our DFT code (285 atoms): 685 s on 16 vCPUs (AMD EPYC).", "HSE06 single point with a search for lower states in our DFT code (285 atoms): 51 s on one H200.", "HSE06 relaxation of a reaction's end in our DFT code, 2 runs (285 atoms): 625 to 932 s each on 16 vCPUs (AMD EPYC).", "HSE06 elastic band in our DFT code (285 atoms): 3,622 s on 32 vCPUs (Intel Xeon).", "HSE06 single point with a search for lower states in our DFT code, 3 runs (285 atoms): 1,203 to 3,604 s each on 32 vCPUs (AMD EPYC, Intel Xeon).", "HISS single point with a search for lower states in our DFT code, 3 runs (285 atoms): 1,424 to 2,228 s each on 32 vCPUs (AMD EPYC, Intel Xeon).", "HISS single point with a search for lower states in our DFT code (285 atoms): 72 s on one H200.", "r²SCAN displacements of hydrogen in our DFT code, 3 runs (285 atoms): 235 to 1,119 s each on 16 vCPUs (AMD EPYC, Intel Xeon)."]}